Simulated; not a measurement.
{"formula": "PdAl2", "space_group": "Pnma", "property": "electric field gradients and quadrupole couplings", "method": {"name": "r²SCAN", "program": "our DFT code", "known_error": "In our tests on 74 crystals, 83 quadrupole couplings of various elements lay typically 10% from the measured ones, and within 25% four times in five, though small ones can be far off."}, "notes": ["The gradients are for atoms at rest. Vzz is the tensor's principal value of largest size. A coupling is the size of eQVzz/h, for the isotope's tabulated quadrupole moment Q (Stone, IAEA, INDC(NDS)-0833, 2021). A site's number counts its element's sites in the structure's order.", "The gradient at Pd is what is left of large parts that cancel. In our repeats of gradients over 0.3 × 10²¹ V/m² that passed our other checks, our DFT code's and VASP's sizes differed by over a quarter at 3 of 36 sites of Pd and 12 of 55 of Pt."], "caution": "Some of these results are doubtful; see the notes after them.", "structure": {"cell": {"a": 5.316, "b": 4.173, "c": 8.088}, "sites": [["Pd", "4c", 0.2286, 0.25, 0.153], ["Al", "4c", 0.0802, 0.25, 0.8222], ["Al", "4c", 0.1682, 0.25, 0.4682]], "relaxed_in": "r²SCAN", "starting_structure": "a calculated one from the Alexandria database"}, "values": {"sites": {"Pd": {"Vzz_1e21_V_per_m2": 5.27, "asymmetry": 0.43, "isotope": "105Pd", "quadrupole_coupling_size_MHz": 84.1, "highest_NQR_line_MHz": 24.4}, "Al1": {"Vzz_1e21_V_per_m2": -1.57, "asymmetry": 0.7, "Vzz_axis": "along b", "isotope": "27Al", "quadrupole_coupling_size_MHz": 5.56, "highest_NQR_line_MHz": 1.54}, "Al2": {"Vzz_1e21_V_per_m2": 1.63, "asymmetry": 0.09, "Vzz_axis": "at 43° to its shortest bond (to Pd)", "isotope": "27Al", "quadrupole_coupling_size_MHz": 5.76, "highest_NQR_line_MHz": 1.73}}}, "ground_state": {"method": "r²SCAN", "program": "our DFT code", "energy_above_hull_meV_per_atom": 51, "magnetic_order": "none"}, "notes_on_the_results": {"notes": ["By Löwdin's projections, Al1's p orbital along the axis of Vzz holds 0.83 electrons, and the two across it 0.70 each on average; Al2's p orbital along the axis of Vzz holds 0.68 electrons, and the two across it 0.78 each on average. These counts move charge from anions to cations, so they compare only between sites with like neighbours, and to about 0.03 electron. In our tests an imbalance of under 0.2 electron followed the gradient poorly.", "At Pd, a coarser mesh of k-points may change the gradient by up to a quarter, or by 0.04 × 10²¹ V/m² where it is small.", "The remaining notes are on the crystal's structure and ground state.", "Another structure of this formula, one from the Materials Project in space group Fm-3m, lies 12 meV per atom below the crystal."]}, "run_times": {"this_property": ["Our DFT code, r²SCAN single point with electric field gradients (12 atoms, 1,056 k-points): 11 s on 16 vCPUs (Intel Xeon).", "Our DFT code, r²SCAN single point with electric field gradients (12 atoms, 500 k-points): 23 s on 4 vCPUs (Intel Xeon).", "Our DFT code, r²SCAN single point (12 atoms, 500 k-points): 42 s on 4 vCPUs (Intel Xeon).", "Together these used 7.3 vCPU-minutes."]}}